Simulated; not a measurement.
{"formula": "TmCo2Si2", "space_group": "I4/mmm", "property": "optical response and colour of a metal", "method": {"name": "r²SCAN", "program": "our DFT code", "known_error": "In our tests on 21 metals, its reflectance near 633 nm missed the measured one by 4 percentage points in the median, but by 19 to 28 in copper, TiN and AuAl₂, and in an earlier test by 38 in VN."}, "notes": ["The spectrum is that of independent particles, without local fields or spin–orbit coupling. The free electrons' damping isn't calculated, but taken as 0.1 eV. The transitions between bands are smeared by 0.1 eV, and their lifetimes, which would smooth peaks and dips, are left out.", "A reflectance is a flat surface's at normal incidence, and the colour is that of its mirror reflection in daylight. They and ε are means over polarisations. The film is free-standing and has that mean ε, and the sunlight is AM1.5G. The sphere is far smaller than the wavelength, and a value for a range is a mean over photon energy. The dip is the lowest clear local minimum from 390 to 750 nm, and its place is only rough.", "The 4f electrons of Tm are held in the core, so every transition from or to them is missing.", "The lowest plasmon is taken as the first energy at which ε₁ rises through zero with an ε₂ under 2, or under 5 if that zero is sharp. The strongest peak of energy loss can lie far higher. Over 8 eV ε₁ often grazes zero, so the plasmon can be many eV wide, and another zero could have counted. Its energy hasn't been tested against measurement.", "The remaining notes are on the crystal's structure and ground state.", "Tm is calculated as trivalent, with its 4f electrons held in the core, so their moment and levels are left out. Its PAW file is pslibrary's, regenerated with an added f projector that was set by agreement with VASP."], "values": {"unscreened_plasma_energy_of_free_electrons_eV": 4.13, "least_unscreened_plasma_energy_over_polarisations_eV": 3.52, "polarisation_of_plasmon_and_onset": "along c", "lowest_plasmon_eV": 17.82, "interband_onset_eV": null, "reflectance_percent": {"450 nm": 40, "550 nm": 43, "633 nm": 51, "650 nm": 52}, "permittivity_at_633_nm": {"ε1": -3.4, "ε2": 15}, "dip_in_reflectance": {"wavelength_nm": 480, "reflectance_percent": 38}, "interband_ε2": {"0.5 eV": 46, "0.75 eV": 48, "1 eV": 30, "1.25 eV": 23, "1.5 eV": 18, "2 eV": 14, "3 eV": 13, "5 eV": 7.0}, "plasmonic_quality_−ε1/ε2_at_633_nm": 0.23, "colour_CIELAB": {"L*": 72, "a*": 6, "b*": 5, "C*": 7}, "sunlight_absorbed_by_an_opaque_piece_percent": 44, "daylight_through_a_10_nm_film_percent": 38, "width_of_hyperbolic_range_eV": 0.0, "absorption_of_a_small_sphere_in_water_um2_per_um3": {"400 to 700 nm": 18, "700 to 1350 nm": 6.5}, "mean_interband_ε2_from_800_to_2500_nm": 32}, "structure": {"cell": {"a": 3.82, "c": 9.63}, "sites": [["Tm", "2a", 0, 0, 0], ["Co", "4d", 0, 0.5, 0.25], ["Si", "4e", 0, 0, 0.3723]], "relaxed_in": "r²SCAN", "starting_structure": "a calculated one from the Materials Project"}, "ground_state": {"method": "r²SCAN", "program": "our DFT code", "energy_above_hull_meV_per_atom": 0, "magnetic_order_without_4f_moments": "none"}, "notes_on_the_results": {"notes": ["The free electrons' plasma energy is 4.13 eV (3.5 across c and 5.1 along c). The plasmon is given for light polarised along c, where the crystal conducts best. That polarisation's ε₁ first rises through zero at 1.96 eV, but with an ε₂ of 6.1 that is too damped to count as a plasmon. The lowest zero that is sharp, or has little loss, is the plasmon at 17.82 eV.", "Up to 8 eV, the mean ε₂ of the transitions between bands has local peaks of 49 at 0.6 eV, 13 at 3.1 eV and 9.6 at 6.8 eV. For light polarised along c, the ε₂ of the transitions between bands is already over 1 at 0.3 eV, the lowest energy that is looked at, so no onset is given. A clear window, in which it stays under 1 just above the plasmon, is looked for only where the plasmon lies under 5 eV.", "At 633 nm, by axis, ε is −5.2 + 20i across c and −0.02 + 6.1i along c. Depending on the polarisation, it reflects 59% across c and 34% along c, a contrast of 25 points.", "The absorption of a small sphere of it in water has no strong, clear peak between 0.5 and 5 eV, but rises to 50 μm² per μm³ by 5 eV. The sphere's plasmon needs ε₁ near −3.5 and a small ε₂.", "From 0.53 eV to 1.73 eV, ε₁ is negative for one polarisation and positive for another, and that is the widest of several such stretches. But to count as hyperbolic it has to be larger in size than ε₂ in both, and no such range is 0.05 eV wide. Within that stretch it comes nearest at 0.68 eV, where ε is 11 + 40i across c and −54 + 83i along c."]}, "run_times": {"this_property": ["Our DFT code, r²SCAN single point with independent-particle optics (5 atoms, 864 k-points, 38 empty bands): 76 s on 4 vCPUs (AMD EPYC)."]}}